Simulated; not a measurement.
{"formula": "Am(CN2)Cl", "space_group": "P2_1/m", "property": "magnetic ground state among collinear orders", "method": {"name": "r²SCAN", "program": "dft", "known_error": "On compounds of Ce, Yb and the actinides in our tests, it told rightly whether a magnet has a net moment or is an antiferromagnet in 29 of 41, and gave moments to 30 of 43 that have no magnetic order."}, "notes": ["The moments are spins alone, and a site's is that within a sphere whose radius is about 0.4 of its atom's shortest bond.", "A label such as N1 counts that element's sites, in the structure's order.", "The values with spin–orbit coupling rest on a further run, with no atom moved and the spins started along c. All the others leave it out.", "Nearly all the compounds of Am from which the hull is built are copies of like elements' compounds, so a missing competing phase is likelier than usual.", "A partly filled 5f shell has several states in r²SCAN, and a calculation can end in one that is up to 0.1 eV per atom above the lowest, with another gap and another ranking of the magnetic orders. In our tests against measurement, r²SCAN bound trivalent americium too weakly, by about 0.8 eV for each Am atom, and tetravalent by 0.4. So it can make americium divalent where it really isn't.", "The moments on americium are the spins alone, without the orbital moment. In trivalent americium, the usual kind, the orbital moment cancels the spin, so americium may really have no moment.", "r²SCAN puts the filled 5f levels of americium too high and the empty ones too low, so the real gap may be much wider than r²SCAN's, as it was by 1.5 to 2 eV in our tests of three dioxides."], "caution": "Some of these results are doubtful; see the notes after them.", "structure": {"cell": {"a": 5.256, "b": 3.92, "c": 7.464, "beta": 101.51}, "sites": [["Am", "2e", 0.1731, 0.25, 0.2347], ["C", "2e", 0.3544, 0.25, 0.858], ["N", "2e", 0.1282, 0.25, 0.8824], ["N", "2e", 0.5777, 0.25, 0.8388], ["Cl", "2e", 0.7429, 0.25, 0.4564]], "relaxed_in": "r²SCAN", "starting_structure": "a guess, made by putting other elements into another crystal's structure, with its cell estimated from like compounds, by learned potentials and a fit to DFT's volumes"}, "values": {"magnetic_order": "ferromagnetic", "kind_of_order_is_decided_in_this_method": true, "net_moment_μB_per_formula_unit": 6.0, "magnetisation_T": 0.93, "site_moments_μB": {"Am": 5.62, "N1": -0.04}, "with_spin_orbit": {"sizes_of_spin_moments_μB": {"Am": 5.41}, "net_spin_moment_μB_per_formula_unit": 5.83}, "without_it_on_the_same_k_points": {"sizes_of_spin_moments_μB": {"Am": 5.62}, "net_spin_moment_μB_per_formula_unit": 6.0}, "list_of_orders": [{"order": "parallel spins", "energy_meV_per_magnetic_atom": 0}, {"order": "spins opposed in none of the Am–Am pairs at 3.92 Å, none at 4.11 Å, all at 5.07 Å and all at 5.09 Å", "energy_meV_per_magnetic_atom": 3.1}, {"order": "spins opposed in none of the Am–Am pairs at 3.92 Å, all at 4.11 Å, none at 5.07 Å and none at 5.09 Å", "energy_meV_per_magnetic_atom": 9.1}, {"order": "spins opposed in none of the Am–Am pairs at 3.92 Å, all at 4.11 Å, all at 5.07 Å and all at 5.09 Å", "energy_meV_per_magnetic_atom": 11.7}, {"order": "spins opposed in all of the Am–Am pairs at 3.92 Å, half at 4.11 Å, half at 5.07 Å and half at 5.09 Å", "energy_meV_per_magnetic_atom": 19.3}]}, "ground_state": {"method": "r²SCAN", "program": "dft", "energy_above_hull_meV_per_atom": 0}, "notes_on_the_results": {"notes": ["By their coarse meshes of k-points, the list's energies can be several meV off.", "This is the lowest state found from 12 collinear starts. The list's distances and energies, per Am, are from rougher runs with fewer k-points, on the structure relaxed from parallel spins. With the full k-points, and relaxed only where that promised a gain, the best other state lies 3.1 meV per Am higher. The list leaves out further states, from +15.8 up."]}}